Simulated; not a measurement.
{"material": "amorphous Si₈₉Al₁₁ oxynitride with 85% N", "nominal_atomic_percent": {"Al": 4.65, "N": 49.06, "O": 8.66, "Si": 37.63}, "how_its_cells_were_made": "The learned potential PET-MAD-S 1.6 cooled 6 melts of about 103 atoms (starting temperature 3700 to 4200 K) at 81 to 92 K/ps, with its pressure corrected to DFT's, to 45% of their starting temperature, and then to 300 K in a few ps. VASP, in r²SCAN+rVV10 without spin, then relaxed each glass's atoms and volume at 0 K. Springs kept the hot anions from pairing. So fast a quench leaves more disorder than a real glass has, and the composition may really crystallise or unmix.", "cell": "Number 2 of 6. One cell's values scatter about the glass's.", "atoms_in_the_cell": {"Al": 5, "N": 51, "O": 9, "Si": 39}, "structure": {"method": "A learned potential's quench, last relaxed in r²SCAN+rVV10 by our DFT code.", "cubic_cell_side_angstrom": 10.489, "positions_angstrom": {"Al": [[9.29, 9.35, 2.91], [8.46, 4.82, 2.75], [3.1, 1.36, 1.94], [5.21, 1.8, 3.82], [3.98, 9.56, 8.26]], "N": [[4.41, 1.33, 5.42], [10.18, 5.36, 3.52], [6.69, 0.98, 3.03], [8.08, 7.35, 10.05], [5.57, 7.58, 0.27], [9.74, 9.97, 6.12], [5.46, 9.07, 7.34], [8.84, 3.23, 3.82], [6.18, 6.84, 5.42], [3.81, 2.82, 3.04], [2.67, 2.6, 7.02], [0.93, 10.04, 1.11], [0.65, 3.53, 8.69], [8.38, 3.2, 8.42], [3.78, 7.03, 6.62], [1.46, 1.95, 2.5], [3.83, 0.2, 3.11], [2.59, 4.91, 2.68], [0.32, 8.3, 3.3], [7.4, 4.73, 5.77], [3.07, 8.22, 1.85], [5.98, 2.22, 9.9], [9.49, 7.06, 5.58], [3.02, 1.17, 0.12], [6.09, 3.35, 4.29], [7.82, 9.16, 1.73], [3.03, 8.51, 9.47], [7.64, 0.71, 7.8], [4.27, 4.43, 5.88], [6.82, 4.88, 9.97], [1.73, 8.74, 7.0], [5.64, 8.58, 3.17], [7.9, 8.89, 4.29], [1.3, 3.31, 4.73], [8.65, 5.92, 7.99], [0.02, 7.64, 9.11], [1.05, 10.33, 8.66], [1.76, 0.52, 5.55], [9.89, 4.35, 6.21], [3.58, 3.5, 9.27], [7.76, 3.29, 1.59], [9.35, 0.74, 2.67], [0.13, 1.82, 0.2], [3.21, 6.05, 0.19], [0.8, 6.92, 1.1], [5.0, 4.17, 1.14], [9.58, 4.93, 10.38], [8.05, 8.52, 7.41], [3.3, 8.97, 4.72], [10.37, 1.8, 6.8], [1.81, 6.52, 5.13]], "O": [[6.79, 9.66, 9.67], [5.03, 5.55, 3.58], [1.42, 4.23, 0.62], [2.2, 5.22, 7.53], [4.3, 0.76, 8.4], [5.73, 2.75, 7.32], [5.88, 6.55, 8.2], [7.51, 6.3, 3.04], [7.92, 1.75, 5.6]], "Si": [[4.33, 2.73, 6.39], [6.85, 9.79, 3.02], [2.6, 7.9, 5.79], [6.89, 2.19, 8.35], [4.24, 1.84, 9.59], [3.79, 7.69, 0.31], [6.48, 3.5, 0.51], [3.29, 0.2, 4.82], [8.32, 4.73, 9.17], [0.27, 6.8, 4.31], [2.14, 3.28, 3.25], [1.31, 8.48, 1.86], [1.37, 0.61, 10.17], [3.99, 4.62, 10.39], [6.74, 7.44, 3.94], [10.09, 6.59, 10.44], [0.23, 1.08, 1.79], [0.85, 10.24, 6.82], [4.28, 4.44, 2.69], [8.77, 8.59, 5.8], [8.88, 7.53, 8.47], [7.09, 8.6, 0.37], [5.41, 7.42, 6.84], [0.22, 3.51, 10.32], [5.76, 4.98, 5.03], [1.43, 2.11, 5.95], [6.43, 6.5, 9.71], [1.92, 5.61, 1.31], [6.91, 9.67, 8.03], [3.98, 8.96, 3.14], [3.01, 5.59, 6.17], [7.57, 3.22, 5.02], [8.12, 1.95, 2.69], [1.46, 8.6, 8.71], [8.88, 0.9, 6.56], [2.25, 3.74, 8.17], [10.25, 4.01, 4.56], [8.75, 5.62, 6.31], [9.91, 3.27, 7.54]]}}, "density": {"method": "The volume that VASP's r²SCAN+rVV10 gave after the learned potential's quench.", "known_error": "It was 4% from the measured density (root mean square) in 45 oxide glasses and dense films.", "g_per_cm3": 3.01}, "thermal_conductivity": {"method": "Calculated by the harmonic theory of Allen and Feldman, in r²SCAN+rVV10 without spin, by our plane-wave PAW DFT code. That relaxed the cell's atoms again at its volume, to 0.003 eV/Å, and found its force constants by perturbation theory, at 500 eV and Γ. They were interpolated to 4×4×4 wavevectors, with the long-ranged forces of the Born charges. A mode's diffusivity sums its couplings to the others by the heat flux, and we gave that sum's delta function a Gaussian's standard deviation of 1.7 meV, which is four spacings of the lower half of the modes. The modes have Bose–Einstein statistics, and the structure is frozen at every temperature. Anharmonicity, the long free paths of sound waves, any electrons' heat and a film's interfaces are left out.", "known_error": "It usually reads low, and it failed its check on films. For about 55 bulk oxide glasses at room temperature, it gave a median 0.8 of the measured value, and 0.65 to 1.1 for eight in ten. About a quarter of those were measured as diffusivities, which we multiplied by our own heat capacities. For 19 oxide and nitride films the median was 0.8 too, but that range was 0.5 to 1.6, and it predicted the changes between one laboratory's films no better than assuming none. In–Zn and In–Ga–Zn oxides read 0.45 to 0.75, and no oxide of Hf or Zr could be checked. Other temperatures are nearly unchecked, and the cold values can be much lower still, as Si₃N₄'s was at 100 K.", "cautions": ["Some of these results are doubtful; see the notes after them."], "at_300_k_w_per_m_k": 1.4, "along_x_y_and_z_at_300_k_w_per_m_k": [1.47, 1.53, 1.2], "by_temperature_w_per_m_k": {"100 K": 0.498, "150 K": 0.819, "200 K": 1.07, "250 K": 1.26, "300 K": 1.4, "400 K": 1.59, "500 K": 1.71, "600 K": 1.78}, "notes_on_the_results": {"cautions": ["In this cell, halving or doubling the Gaussian changes the value at 100 K by 15%."]}}, "dielectric_response": {"method": "Perturbation theory in r²SCAN+rVV10 by our DFT code, on a shifted 2×2×2 mesh, with the ions' part from the harmonic modes at Γ. One soft mode can dominate that part in a cell.", "known_error": "These weren't themselves checked against measurements. In 356 oxide cells both constants were a median 2% above those of a method in VASP, whose static constant erred by about 25% against measured oxides. That one was 1.6 to 1.8 times too high for five of nine films with much La or Zr, and only 0.4 to 0.6 of the four highest measured constants, those of Nb₂O₅, SrTa₂O₆, LaLuO₃ and a bismuth borate.", "electronic_dielectric_constant": 3.95, "static_dielectric_constant": 9.42, "mean_born_charges_e": {"Al": 2.77, "N": -2.44, "O": -2.04, "Si": 3.31}}, "run_times": ["r²SCAN+rVV10 relaxation, perturbation theory with a field and Allen–Feldman sums in our DFT code (104 atoms): 397 s on 16 vCPUs (AMD EPYC)."]}